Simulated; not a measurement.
{"formula": "VMo2S4", "space_group": "C2/c", "property": "electric field gradients and quadrupole couplings", "method": {"name": "r²SCAN", "program": "dft", "known_error": "In our tests on 74 crystals, none a known magnet or with a U, 83 quadrupole couplings lay typically 10% from the measured ones, but small ones can be far off, and in four salts with nearly degenerate d orbitals Fe's Mössbauer splittings were mostly 1.6 to 3 times too large."}, "notes": ["The gradients are for atoms at rest. Vzz is the tensor's principal value of largest size. A coupling is the size of eQVzz/h, for the isotope's tabulated quadrupole moment Q (Stone, IAEA, INDC(NDS)-0833, 2021). A site's number counts its element's sites in the structure's order.", "The gradients are those of the magnetic state, whose order, uneven filling of the orbitals or slight distortion can give a site a gradient or an asymmetry that the structure's symmetry forbids. Where it makes a site's atoms differ, the largest is given. An NQR line leaves out the hyperfine field of that order, which would split it.", "The remaining notes are on the crystal's structure and ground state.", "r²SCAN can choose the wrong magnetic order, or give one to a crystal that really has none."], "caution": "Some of these results are doubtful; see the notes after them.", "structure": {"cell": {"a": 11.954, "b": 6.509, "c": 13.091, "beta": 114.19}, "sites": [["V", "8f", 0.243, 0.1246, 0.2489], ["Mo", "8f", 0.0899, 0.1494, 0.9933], ["Mo", "8f", 0.0972, 0.4001, 0.4945], ["S", "8f", 0.0155, 0.1283, 0.1338], ["S", "8f", 0.0349, 0.3795, 0.6458], ["S", "8f", 0.2349, 0.1326, 0.8872], ["S", "8f", 0.2461, 0.3793, 0.3937]], "relaxed_in": "r²SCAN", "starting_structure": "a calculated one from the Open Quantum Materials Database"}, "values": {"sites": {"V": {"Vzz_1e21_V_per_m2": -1.95, "asymmetry": 0.45, "Vzz_axis": "at 63° to its shortest bond (to S)", "isotope": "51V", "quadrupole_coupling_size_MHz": 2.45, "highest_NQR_line_MHz": 0.514}, "Mo1": {"Vzz_1e21_V_per_m2": -2.36, "asymmetry": 0.27, "isotope": "95Mo", "quadrupole_coupling_size_MHz": 1.26, "highest_NQR_line_MHz": 0.371}, "Mo2": {"Vzz_1e21_V_per_m2": -2.21, "asymmetry": 0.36, "isotope": "95Mo", "quadrupole_coupling_size_MHz": 1.17, "highest_NQR_line_MHz": 0.344}, "S1": {"Vzz_1e21_V_per_m2": -3.13, "asymmetry": 0.34, "isotope": "33S", "quadrupole_coupling_size_MHz": 5.25, "highest_NQR_line_MHz": 2.67}, "S2": {"Vzz_1e21_V_per_m2": -2.0, "asymmetry": 0.87, "isotope": "33S", "quadrupole_coupling_size_MHz": 3.36, "highest_NQR_line_MHz": 1.88}, "S3": {"Vzz_1e21_V_per_m2": -1.16, "asymmetry": 0.83, "isotope": "33S", "quadrupole_coupling_size_MHz": 1.94, "highest_NQR_line_MHz": 1.08}, "S4": {"Vzz_1e21_V_per_m2": -1.11, "asymmetry": 0.68, "isotope": "33S", "quadrupole_coupling_size_MHz": 1.86, "highest_NQR_line_MHz": 1.0}}}, "ground_state": {"method": "r²SCAN", "program": "dft", "energy_above_hull_meV_per_atom": 8, "magnetic_order": "antiferromagnetic"}, "notes_on_the_results": {"notes": ["By Löwdin's projections, V's d orbitals hold 3.83 electrons, and dxy + dx²−y² − (dxz + dyz)/2 − dz² is −0.04, with z along the axis of Vzz. These counts move charge from anions to cations, so they compare only between sites with like neighbours, and to about 0.03 electron. A positive imbalance makes Vzz more positive, but uneven p orbitals, which aren't counted, often outweigh it.", "Where the asymmetry is near 1, Vzz's sign and axis say little.", "The remaining notes are on the crystal's structure and ground state.", "Without a U, the gap in r²SCAN of a compound with moments on an open d shell can be several times too narrow."]}, "run_times": {"this_property": ["r²SCAN single point with electric field gradients (56 atoms, 50 k-points, spin-polarised): 2.7 min on 16 vCPUs (AMD EPYC).", "r²SCAN single point (56 atoms, 50 k-points, spin-polarised): 3.2 min on 16 vCPUs (AMD EPYC).", "Together these used 95 vCPU-minutes."]}}